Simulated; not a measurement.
{"formula": "Ba3MgSb2O9", "space_group": "P6_3/mmc", "property": "large polarons", "method": {"name": "r²SCAN, by Fröhlich's model and Feynman's solution of it, from the band masses, the Born charges and the vibrations at Γ", "program": "dft", "known_error": "In our tests on six simple semiconductors and halides, the electrons' coupling lay within 20% of the value that follows from measurements in five (listed by Devreese, arXiv:cond-mat/0004497) and was half of it in CuCl (whose measured phonon we took from memory), and holes, edges of d or f bands and compounds of Pb, Bi or Po weren't tested."}, "notes": ["Spin–orbit coupling is left out. Where an edge is made of the levels of Sb, other than s levels, it can change that carrier's mass severalfold, and the other values change with the mass.", "Masses are in electron masses, at the polar phonons' energy from each band edge, and α is the Fröhlich coupling. The model leaves out short-range forces, which can trap a carrier whatever its α.", "The remaining notes are on the crystal's structure and ground state.", "The gap in r²SCAN is typically 20 to 30% too narrow, by our tests."], "values": {"electron_frohlich_coupling": 2.33, "electron_polaron_binding_meV": 121, "electron_polaron_mass_m_e": 0.67, "hole_frohlich_coupling": 4.58, "hole_polaron_binding_meV": 247, "hole_polaron_mass_m_e": 6.4, "mean_longitudinal_polar_phonon_meV": 50}, "structure": {"cell": {"a": 5.859, "c": 14.458}, "sites": [["Ba", "2b", 0, 0, 0.25], ["Ba", "4f", "1/3", "2/3", 0.0891], ["Mg", "2a", 0, 0, 0], ["Sb", "4f", "1/3", "2/3", 0.6512], ["O", "6h", 0.5184, 0.0368, 0.25], ["O", "12k", 0.1692, 0.3384, 0.5837]], "relaxed_in": "r²SCAN", "starting_structure": "a measured one from the Crystallography Open Database"}, "ground_state": {"method": "r²SCAN", "program": "dft", "energy_above_hull_meV_per_atom": 0, "magnetic_order": "none"}, "notes_on_the_results": {"notes": ["ε∞ is 3.69 and ε₀ is 17.2, and 1/ε∞ − 1/ε₀, as a mean over directions, is 0.213. The longitudinal polar modes that screen most lie between 20 and 91 meV. One mean stands for them only roughly.", "Electrons, at Γ: the conductivity mass is 0.42, and α uses ⟨√m⟩² = 0.41. Summed over the polar modes, α is 2.33, and with a mean phonon of 50 meV the length √(ħ/2mω) is 13.5 Å. The polaron is bound by 121 meV, and its mass is 0.67.", "Holes, at Γ: the conductivity mass is 1.9, and α uses ⟨√m⟩² = 1.6. Summed over the polar modes, α is 4.58, and with a mean phonon of 50 meV the length √(ħ/2mω) is 6.9 Å. The polaron is bound by 247 meV, and its mass is 6.4. Another valley at M, 0.10 eV further from the gap, is left out.", "Each band within 0.12 eV of an edge is calculated out to 0.4 Å⁻¹ from it, and interpolated smoothly between the calculated directions. The conductivity mass is from the carriers' mean squared speed in those bands, by Boltzmann's weights. Their kT is set to two fifths of the phonons' energy, so that a parabolic band's current would be carried at that energy.", "For the coupling and the range of masses, a band is taken as a parabola in each direction, which understates α and the polaron's mass where it flattens further out. Where it doesn't reach the phonons' energy, the parabola is fitted where it comes nearest to that, and is rough. In the coupling, a split-off band counts by its Boltzmann factor at 300 K, or is left out if it's over 0.04 eV away and flat in some direction. A polaron's mass is the conductivity mass times the factor that Feynman's whole solution gives for the ellipsoid that best fits its band."]}, "run_times": {"this_property": ["r²SCAN DFPT Γ-point phonons, permittivity and Born charges with their ground state (30 atoms, 32 k-points, 72-point k-mesh for the field's response in a reduced basis): 10 min on 16 vCPUs (AMD EPYC).", "r²SCAN single point with band energies, 4 runs (30 atoms, 32 k-points): from 6 s (bands at 15 k-points) to 12 s (bands at 42 k-points) on 16 vCPUs, summing to 34 s.", "Together these used 2.9 vCPU-hours."]}}